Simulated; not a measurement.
{"formula": "Sc3MgGa2", "space_group": "P-3m1", "property": "optical response and colour of a metal", "method": {"name": "r²SCAN", "program": "dft", "known_error": "In our tests on 21 metals, its reflectance near 633 nm missed the measured one by 4 percentage points in the median, but by 19 to 28 in copper, TiN and AuAl₂, and in an earlier test by 38 in VN."}, "notes": ["The spectrum is that of independent particles, without local fields or spin–orbit coupling. The free electrons' damping isn't calculated, but taken as 0.1 eV. The transitions between bands are smeared by 0.1 eV, and their lifetimes, which would smooth peaks and dips, are left out.", "A reflectance is a flat surface's at normal incidence, and the colour is that of its mirror reflection in daylight. They and ε are means over polarisations. The film is free-standing and has that mean ε, and the sunlight is AM1.5G. The sphere is far smaller than the wavelength, and a value for a range is a mean over photon energy.", "The lowest plasmon is taken as the first energy at which ε₁ rises through zero with an ε₂ under 2, or under 5 if that zero is sharp. The strongest peak of energy loss can lie far higher. Over 8 eV ε₁ often grazes zero, so the plasmon can be many eV wide, and another zero could have counted. Its energy hasn't been tested against measurement."], "structure": {"cell": {"a": 4.804, "c": 11.826}, "sites": [["Sc", "2c", 0, 0, 0.2393], ["Sc", "2d", "1/3", "2/3", 0.073], ["Sc", "2d", "1/3", "2/3", 0.5803], ["Mg", "2d", "1/3", "2/3", 0.3285], ["Ga", "1a", 0, 0, 0], ["Ga", "1b", 0, 0, 0.5], ["Ga", "2d", "1/3", "2/3", 0.8199]], "relaxed_in": "r²SCAN", "starting_structure": "a calculated one from the Alexandria database"}, "values": {"unscreened_plasma_energy_of_free_electrons_eV": 2.7, "polarisation_of_plasmon_and_onset": "none, as they are those of the mean ε", "lowest_plasmon_eV": 13.77, "interband_onset_eV": null, "reflectance_percent": {"450 nm": 56, "550 nm": 56, "633 nm": 57, "650 nm": 57}, "permittivity_at_633_nm": {"ε1": 0.45, "ε2": 26}, "interband_ε2": {"0.5 eV": 23, "0.75 eV": 20, "1 eV": 17, "1.25 eV": 22, "1.5 eV": 33, "2 eV": 25, "3 eV": 12, "5 eV": 8.5}, "colour_CIELAB": {"L*": 80, "a*": 0, "b*": 1, "C*": 1}, "sunlight_absorbed_by_an_opaque_piece_percent": 45, "daylight_through_a_10_nm_film_percent": 20, "width_of_hyperbolic_range_eV": 0.0, "absorption_of_a_small_sphere_in_water_um2_per_um3": {"400 to 700 nm": 15, "700 to 1350 nm": 3.6}, "mean_interband_ε2_from_800_to_2500_nm": 22}, "ground_state": {"method": "r²SCAN", "program": "dft", "energy_above_hull_meV_per_atom": 64, "magnetic_order": "none"}, "notes_on_the_results": {"notes": ["The mean ε₁ first rises through zero at 0.62 eV, but with an ε₂ of 22 that is too damped to count as a plasmon. The lowest zero that is sharp, or has little loss, is the plasmon at 13.77 eV.", "Up to 8 eV, the mean ε₂ of the transitions between bands has local peaks of 33 at 1.6 eV and 11 at 5.8 eV. It is already over 1 at 0.3 eV, the lowest energy that is looked at, so no onset is given. A clear window, in which it stays under 1 just above the plasmon, is looked for only where the plasmon lies under 5 eV.", "At 633 nm, by axis, ε is 1.3 + 25i across c and −1.1 + 27i along c. Depending on the polarisation, it reflects 56% across c and 59% along c, a contrast of 3 points.", "The absorption of a small sphere of it in water has no strong, clear peak between 0.5 and 5 eV, but rises to 54 μm² per μm³ by 5 eV. The sphere's plasmon needs ε₁ near −3.5 and a small ε₂.", "From 4.42 eV to 5.02 eV, ε₁ is negative for one polarisation and positive for another, and that is the widest of several such stretches. But to count as hyperbolic it has to be larger in size than ε₂ in both, and no such range is 0.05 eV wide. Within that stretch it comes nearest at 4.57 eV, where ε is −0.93 + 7.6i across c and 0.86 + 7.1i along c."]}, "run_times": {"this_property": ["r²SCAN single point with independent-particle optics (12 atoms, 243 k-points, 170 bands, k·p interpolation between the k-points): 93 s on 4 vCPUs (AMD EPYC)."]}}